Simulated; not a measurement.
{"formula": "SbCl5", "space_group": "P6_3/mmc", "property": "orbital make-up of the electronic states", "method": {"name": "r²SCAN+rVV10, with Löwdin's projections of the states", "program": "our DFT code", "known_error": "In our tests on 61 crystals, our DFT code and VASP agreed within 0.05 eV on a centre and 1 point on a share nine times in ten, but another choice of orbitals often changes a share by 10 to 60% of itself, and typically moves a centre by 0.1 eV, or by 0.3 for an early metal's d and 0.7 for a metal's p."}, "notes": ["Our DFT code projects the states on free atoms' orbitals, made orthogonal by Löwdin's method, and our own script averages over energy, so counts and shares are approximate.", "A shell's centre is the mean energy of the middle 80% of its filled states, over all its element's atoms, and its marks are the means around their 10% and 90% points. Its count includes its share of the bonds, so a formally empty shell has one too.", "Energies are from the valence-band top, and states are counted down to −17 eV. A shell may have gaps between its marks, so its centre is a mean and needn't be a level. Weight in a distant band can pull a mark far out, and the centre too.", "The shares of the highest filled and the lowest empty state are means over any states that are degenerate with them. Those within 0.3 eV can differ, since a flatter band nearby can outweigh that state.", "The rest of the states lies in shells that aren't named, such as most elements' outer s, or in no orbital, as between the atoms.", "These states are calculated without spin–orbit coupling, which would split Sb 5p.", "The remaining notes are on the crystal's structure and ground state.", "A real form can lie above another if it is made at high pressure or temperature. DFT can also misrank two forms, as r²SCAN puts rutile above anatase, and hcp Co above bcc."], "caution": "The crystal's structure or ground state is in some doubt; see the notes after the results.", "structure": {"cell": {"a": 7.339, "c": 7.882}, "sites": [["Sb", "2c", "1/3", "2/3", 0.25], ["Cl", "4f", "1/3", "2/3", 0.5492], ["Cl", "6h", 0.152, 0.304, 0.25]], "relaxed_in": "r²SCAN+rVV10", "starting_structure": "a measured one from the Crystallography Open Database"}, "values": {"filled_shells": {"Sb 5s": {"electrons_per_atom": 1.3, "centre_eV": -10.3, "lower_mark_eV": -15.4, "upper_mark_eV": -7.7}, "Sb 5p": {"electrons_per_atom": 2.1, "centre_eV": null, "lower_mark_eV": null, "upper_mark_eV": -3.3}, "Cl 3p": {"electrons_per_atom": 5.3, "centre_eV": -1.41, "lower_mark_eV": -4.1, "upper_mark_eV": -0.2}}, "shares_within_0.3_eV_of_the_valence_band_top_percent": {"Cl 3p": 100}, "shares_within_0.3_eV_of_the_conduction_band_bottom_percent": {"Cl 3p": 58, "Sb 5s": 36, "the rest": 5}, "shares_of_the_highest_filled_state_percent": {"Cl 3p": 100}, "shares_of_the_lowest_empty_state_percent": {"Cl 3p": 57, "Sb 5s": 37, "the rest": 6}}, "ground_state": {"method": "r²SCAN+rVV10", "program": "our DFT code", "energy_above_hull_meV_per_atom": 30, "magnetic_order": "none"}, "notes_on_the_results": {"notes": ["Part of Sb 5p lies far down, among the s bands, which pull its lower mark down to −14.3 eV, and can pull its centre too, which comes out at −6.85 eV, so neither is given as a value.", "The remaining notes are on the crystal's structure and ground state.", "The crystal lies 30 meV per atom above another structure of this formula, a measured one (COD 1535165) in space group P2_1/c, made of separate Sb₂Cl₁₀ molecules.", "In our tests on crystals of molecules, so narrow a gap in r²SCAN+rVV10 was typically 25 to 40% narrower than HSE06's, which may itself be too narrow."]}, "run_times": {"this_property": ["Our DFT code, r²SCAN+rVV10 single point with density of states (12 atoms, 4×4×4 k-mesh, 567-point k-mesh for the density of states): 26 s on 16 vCPUs (Intel Xeon)."]}}